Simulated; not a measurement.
{"property": "formation energy and charge levels of a defect in a 2D semiconductor or insulator", "host": "monolayer SnS₂ (1T)", "formula": "SnS2", "defect": "a vacancy on a site of Sn beside O on a site of S", "symbol": "v_Sn–O_S", "series": ["Atoms on a site of Sn, beside O on a site of S, in monolayer SnS₂, with what is put in changing", "Monolayers with a vacancy on the site of a cation beside O on the site of an anion, with the host changing"], "method": "Plane-wave PAW DFT in our DFT code, on a free-standing monolayer that repeats only in its plane, with no symmetry and no vibrations. r²SCAN+rVV10 made 90 rough relaxations in a cell of 36 sites at one k-point, from different sites, remade bonds, random moves and net spins, and from the lowest neutral shapes among 120 relaxations in a learned potential. The search had no starts from the learned potential PET-MAD. In 3,051 other cases its starts gave a neutral form over 0.1 eV (4% of a typical gap) below the other first starts' in 1.0%, and such a form of another defect in 2.4%. That test covered only neutral states. r²SCAN+rVV10 relaxed the lowest few at each charge in the main cell of 108 sites at Γ, and HSE06, which has no dispersion here, relaxed the lowest few of those, and each charge's shape at the next. r²SCAN+rVV10 also tried HSE06's lowest. rev-vdW-DF2 relaxed only r²SCAN+rVV10's lowest, or failing that HSE06's. Each of these three functionals has its own lattice, which is held. Forces were brought under 0.025 eV/Å. The charges from −2 to +2 were tried. The screened hybrid is a single point on HSE06's structure. It is r²SCAN with a share of exact exchange that follows the sheet's calculated screening, from 13% at short range to 100% at long range. Spin–orbit coupling is only in the values that name it, which are single points with any moment along the normal. Each listed charge's lowest state in the main cell was tested by our DFT code's search for lower electronic states. A charged cell is corrected to a lone defect by our own form of the dielectric-slab correction (after Komsa and others, Phys. Rev. X 4, 031044), with r²SCAN+rVV10's static polarisabilities and the far atoms' potentials.", "lab_check_and_known_error": "This kind missed its lab check for levels, sites and ionisation energies, and passed it for the type of doping. The levels were measured by tunnelling in Mo and W dichalcogenides on substrates, while these sheets are free, and are themselves uncertain by 0.1 to 0.35 eV. With spin–orbit shifts added, HSE06's one-electron levels missed 21 measured depths by 0.30 eV on average (14% of the gap, against a mark of 10%), mostly by being shallower, and ordered 87% of clearly different pairs rightly. Its charge transition levels missed 12 by 0.29 eV (15%), the screened hybrid's by 0.27 (14%), and both ordered only 55% rightly. HSE06 had the measured type of doping in 24 of 26 cases, and the site, shape or spin in 10 of 14, some of them measured on thicker crystals, and two hosts' ionisation energies missed by 3% on average. Before doubtful measurements were set aside those were 25 of 29, 10 of 15 and, for three hosts, 6%. No formation energy was checked against a measurement. In r²SCAN+rVV10, and mostly in Mo and W dichalcogenides, a cell about twice as large moved formation energies and levels by 0.02 eV on average (under 1% of the mean energy or gap), though a shallow carrier's can move by 0.2. In that functional VASP repeated 49 formation energies to 0.02 eV on average (0.7% of their mean size), and 99 levels to under 0.01 eV (0.3% of the gap). In 59 cases from across this kind, a search with three times the starts found an HSE06 state that was over 0.1 eV lower (4% of a typical gap) at 10 of 195 charges, by up to 0.85 eV, though at none in a Mo or W dichalcogenide.", "definitions": "A defect counts as named while its guests stay near their sites and no other atom leaves its own by most of a bond. Other defects of the same atoms, such as swaps, weren't searched in full. Charge transition levels are thermodynamic, between the lowest shapes and spins found at each charge, and include the weakly screened energy of charging a sheet in vacuum. Of the band gaps, only the screened hybrid's and G₀W₀'s have that energy too, so a level just beyond another method's edge (a negative depth) can be inside a free sheet's gap. The screened hybrid's depths can be a few tenths of an eV too large, as its gap is mostly wider than G₀W₀'s and lacks spin–orbit coupling. A substrate or a dielectric would narrow the gap, and make donors and acceptors shallower. A carrier spreads over the cell if its mean weight on the outer half of the atoms is over 60% of that on all. A charge that is only such a carrier isn't counted, and a method that doesn't hold a charge has no value for its levels. A defect that is positive at mid-gap acts as a donor, and one that is negative as an acceptor, while a neutral one may still be a deep trap. There two charges are given where a level lies within 0.1 eV, and a neutral defect's spread carrier counts as given up. The screening length is 2π times the in-plane polarisability. One-electron levels are Kohn–Sham eigenvalues above that method's valence band, aligned by the far atoms with no charge correction. They're among the ten bands on either side of the last filled one, less those that spread over the cell. Without spin or spin–orbit coupling each holds two electrons. HSE06's solid reservoirs have r²SCAN+rVV10's cells, which are scaled to its own minimum unless they hold layers, chains or molecules. In a limit that is rich in one of the host's elements, the monolayer sets the other's, and no further compound is considered. A method in which the monolayer is unstable against its elements has no such limits. Heights count from the bent sheet, and nearest atoms are in Å from the defect's middle, with z along the normal. Moments are Hirshfeld's. A small v is a vacancy.", "notes": ["In HSE06 and r²SCAN+rVV10 neutral v_Sn–O_S is metastable, since the same atoms are lower as another defect, which is described at the end. No barrier between them was calculated, and no other neutral value is of that form.", "v_Sn–O_S(+2) bends or strains the whole cell, so its energy depends on the cell's size.", "v_Sn–O_S(-2) fits the model of its charge poorly, so its correction is less sure.", "The charge +3 wasn't tried, and may be stable too.", "In the screened hybrid the charge +1 is stable over less than 0.15 eV, which is within the method's error.", "In HSE06 the charge -2 is stable over less than 0.15 eV, which is within the method's error."], "host_values": {"lattice_constants_Å": {"HSE06": [3.66], "r²SCAN+rVV10": [3.655], "rev-vdW-DF2": [3.683]}, "bonds_in_HSE06_Å": {"Sn–S": [2.56]}, "band_gap_eV": {"HSE06": 2.52, "screened hybrid": 3.58, "r²SCAN+rVV10": 1.95, "rev-vdW-DF2": 1.48, "r²SCAN+rVV10 with spin–orbit coupling": 1.96, "G₀W₀ from r²SCAN, on HSE06's structure": 3.38}, "valence_band_from_the_vacuum_eV": {"HSE06": -7.44, "screened hybrid": -8.03, "r²SCAN+rVV10": -7.11, "rev-vdW-DF2": -6.95, "r²SCAN+rVV10 with spin–orbit coupling": -7.11}, "static_screening_length_in_r²SCAN+rVV10_Å": 46.2, "carriers_trapped_by_the_perfect_sheet": {"about": "In the same cells and methods, the sheet with no defect was searched for a pair of holes or of electrons that traps itself, from joined atoms and broken bonds, and in HSE06 for a single carrier, from a few distortions. A positive depth means that they are lower trapped than in the band, and a negative one that the state is metastable. No barrier to trapping was calculated, and none of this was checked against a measurement.", "states": [{"carriers": "two holes", "structure_in_HSE06": "Of the host's atoms, these have drawn together: S–S from 3.66 to 2.11 Å. Of the host's atoms, these have drawn apart: S–Sn from 2.56 to 3.73 Å and S–Sn from 2.56 to 3.74 Å. The sheet bends by 0.2 Å across the cell.", "transition": "(+2/0)", "above_the_valence_band_eV": {"HSE06": 0.08, "screened hybrid": 0.51, "r²SCAN+rVV10": -0.37}}]}, "formation_energy_eV_per_formula_unit": {"HSE06": -1.36, "r²SCAN+rVV10": -1.38, "rev-vdW-DF2": -1.11}}, "formation_energy_when_neutral_eV": {"caution": "Some of these results are doubtful; see the notes after them.", "from O₂ gas, α-Sn and α-S": {"HSE06": 3.07, "r²SCAN+rVV10": 3.09, "rev-vdW-DF2": 2.53}, "on the two limits": "They are lower bounds, since a guest's own compounds with the host's elements may form first, which can raise them by several eV.", "Sn-rich, with O from O₂ gas": {"HSE06": 2.39, "r²SCAN+rVV10": 2.4, "rev-vdW-DF2": 1.97}, "S-rich, with O from O₂ gas": {"HSE06": 1.71, "r²SCAN+rVV10": 1.71, "rev-vdW-DF2": 1.42}, "notes_on_the_results": {"caution": ["At the charge 0 the same atoms were 0.8 eV lower as another defect, in HSE06, which isn't counted."]}}, "energy_to_part_it_into_its_two_neutral_defects_eV": {"HSE06": -0.14, "r²SCAN+rVV10": -0.15, "rev-vdW-DF2": -0.14}, "agreement_of_the_methods": "HSE06, r²SCAN+rVV10 and rev-vdW-DF2 agree on the sign of the formation energy from the elements, and span 0.56 eV, or 18% of the largest. HSE06, screened hybrid, r²SCAN+rVV10 and rev-vdW-DF2 agree on its charge at mid-gap. From the vacuum, the 4 functionals' (+2/+1) levels span 0.25 eV, or 10% of HSE06's gap. From the vacuum, the 4 functionals' (+1/0) levels span 0.20 eV, or 8% of HSE06's gap. From the vacuum, the 4 functionals' (0/-1) levels span 0.12 eV, or 5% of HSE06's gap. From the vacuum, the 4 functionals' (-1/-2) levels span 0.07 eV, or 3% of HSE06's gap. From the vacuum, the 4 functionals' (+2/0) levels span 0.13 eV, or 5% of HSE06's gap.", "states": [{"charge": 2, "method": "HSE06", "net_spin_μB": 0, "structure": "One S lies 0.65 Å inwards and 0.91 Å sideways from a site of S, with 2 S at 2.04 and 2.13 Å. From it, that site's other neighbours are 2 Sn at 3.10 and 3.12 Å. One S lies 0.66 Å inwards and 0.90 Å sideways from a site of S, with 2 S at 2.04 and 2.13 Å. From it, that site's other neighbours are 2 Sn at 3.09 and 3.11 Å. One O lies 0.18 Å inwards and 0.50 Å sideways from a site of S, with 2 Sn at 1.99 Å. A site of Sn is empty, and around it S–S is 2.91 and 3.66 (×2) Å, against 3.59 and 3.66 Å in the perfect sheet. The sheet bends by 0.5 Å across the cell.", "Bader_charges_e": ["S -0.07", "S -0.07", "O -1.20"], "charge_correction_eV": 2.37, "nearest_atoms": ["S 1.06 -0.37 -0.94", "S -1.07 -0.36 -0.93", "O 0.00 1.67 1.34", "S 1.46 -1.55 0.68", "S -1.46 -1.55 0.68", "Sn -1.64 2.36 0.45", "Sn 1.65 2.36 0.45", "Sn -3.90 -1.02 0.11", "Sn 3.90 -1.02 0.12", "S 0.00 3.30 -1.25", "S 0.00 -3.35 -2.16", "S -1.83 4.49 1.71", "S 1.83 4.49 1.72", "S -3.50 3.21 -1.21", "S 3.50 3.21 -1.20", "S 3.53 1.06 1.53", "S -3.53 1.06 1.53", "S 3.74 -2.89 -1.61", "S -3.74 -2.89 -1.61", "S 5.44 0.16 -1.38", "S -5.44 0.16 -1.39", "Sn -1.75 -4.18 -0.67", "Sn 1.75 -4.19 -0.67"]}, {"charge": 1, "method": "HSE06", "net_spin_μB": 1, "structure": "One O lies 0.28 Å inwards and 0.50 Å sideways from a site of S, with 2 Sn at 1.99 Å. A site of Sn is empty, and around it S–S is 2.06 (×2), 2.82, 2.92, 3.58 (×2) and 3.66 (×2) Å, against 3.59 and 3.66 Å in the perfect sheet. The two sites are 2.57 Å apart. Of the host's atoms, these have drawn together: S–S from 3.59 to 2.06 Å (×2). The sheet bends by 0.5 Å across the cell.", "largest_moments_μB": ["S 0.27", "S 0.27", "S 0.14", "S 0.14"], "Bader_charges_e": ["O -1.21"], "charge_correction_eV": 0.59, "nearest_atoms": ["O 0.00 1.31 1.37", "S 1.46 -1.85 0.73", "S -1.46 -1.85 0.73", "S 1.41 -0.59 -0.90", "S -1.41 -0.59 -0.90", "Sn 1.65 1.85 0.39", "Sn -1.65 1.85 0.39", "S 0.00 2.88 -1.29", "S 0.00 -3.65 -2.10", "S -1.83 4.05 1.65", "S 1.83 4.05 1.65", "S -3.62 0.72 1.59", "S 3.62 0.72 1.59", "Sn 1.75 -4.49 -0.61", "Sn -1.75 -4.49 -0.61", "Sn 3.86 -1.32 0.11", "Sn -3.86 -1.32 0.11", "Sn 0.00 5.03 0.13"], "next_states_found": [{"higher_by_eV": {"HSE06": 0.02}, "net_spin_μB": 1, "structure": "One S lies 0.83 Å inwards and 0.87 Å sideways from a site of S, with 1 S at 2.10 Å and 1 Sn at 2.57 Å. From it, that site's other neighbours are 1 Sn at 3.06 Å. One S lies 1.29 Å along the normal and 0.47 Å sideways from a site of Sn, with 2 S at 2.02 and 2.10 Å. From it, that site's other neighbours are 2 S at 2.75 and 3.76 Å. One O lies 0.46 Å inwards and 0.47 Å sideways from a site of S, with 2 Sn at 1.97 and 2.01 Å. A site of S is empty, and around it Sn–Sn is 4.04 Å, against 3.66 Å in the perfect sheet. The sheet bends by 0.2 Å across the cell."}]}, {"charge": 0, "method": "HSE06", "net_spin_μB": 0, "structure": "One O lies 0.22 Å inwards and 0.42 Å sideways from a site of S, with 2 Sn at 2.00 Å. A site of Sn is empty, and around it S–S is 2.14 (×2), 3.19, 3.25, 3.62 (×2) and 3.69 (×2) Å, against 3.59 and 3.66 Å in the perfect sheet. The two sites are 2.56 Å apart. Of the host's atoms, these have drawn together: S–S from 3.59 to 2.14 Å (×2). The sheet bends by 0.4 Å across the cell.", "Bader_charges_e": ["O -1.22"], "nearest_atoms": ["O 0.00 1.26 1.34", "S 1.59 -1.92 0.76", "S -1.60 -1.92 0.77", "S -1.62 -0.59 -0.91", "S 1.63 -0.59 -0.91", "Sn 1.66 1.80 0.37", "Sn -1.67 1.80 0.38", "S 0.00 2.85 -1.29", "S 0.00 -3.60 -2.09", "S -1.83 4.03 1.63", "S 1.83 4.03 1.63", "Sn 1.76 -4.35 -0.56", "Sn -1.76 -4.35 -0.56", "S 3.68 0.75 1.58", "S -3.68 0.75 1.58", "Sn 3.89 -1.26 0.00", "Sn -3.89 -1.26 0.00", "Sn 0.00 5.00 0.12"], "next_states_found": [{"higher_by_eV": {"HSE06": 0.04}, "net_spin_μB": 0, "structure": "One S lies 0.08 Å along the normal and 1.06 Å sideways from a site of Sn, with 1 O at 1.59 Å, 1 S at 2.13 Å and 1 Sn at 2.79 Å. From it, that site's other neighbours are 3 S at 3.20, 3.39 and 3.57 Å. One O lies 0.90 Å inwards and 0.79 Å sideways from a site of S, with 1 S at 1.59 Å and 1 Sn at 2.06 Å. From it, that site's other neighbours are 1 Sn at 3.21 Å. A site of S is empty, and around it Sn–Sn is 3.92 Å, against 3.66 Å in the perfect sheet. The sheet bends by 0.2 Å across the cell."}, {"higher_by_eV": {"HSE06": 0.11}, "net_spin_μB": 0, "structure": "One S lies 0.28 Å inwards and 1.09 Å sideways from a site of S, with 2 S at 2.01 and 2.13 Å. From it, that site's other neighbours are 2 Sn at 3.19 and 3.26 Å. One S lies 0.83 Å inwards and 0.78 Å sideways from a site of S, with 1 S at 2.13 Å and 1 Sn at 2.51 Å. From it, that site's other neighbours are 1 Sn at 2.96 Å. One O lies 0.29 Å inwards and 0.50 Å sideways from a site of S, with 2 Sn at 1.97 and 2.02 Å. A site of Sn is empty, and around it S–S is 3.59, 3.66 and 4.08 Å, against 3.59 and 3.66 Å in the perfect sheet. Of the host's atoms, these have drawn apart: S–Sn from 2.56 to 3.23 Å. The sheet bends by 0.3 Å across the cell."}]}, {"charge": -1, "method": "HSE06", "net_spin_μB": 1, "structure": "One O lies 0.38 Å inwards and 0.51 Å sideways from a site of S, with 2 Sn at 1.99 Å. A site of Sn is empty, and around it S–S is 1.95, 3.53, 3.62 (×2), 3.78 (×2) and 3.85 (×2) Å, against 3.59 and 3.66 Å in the perfect sheet. The two sites are 2.56 Å apart. Of the host's atoms, these have drawn together: S–S from 3.66 to 1.95 Å. Of the host's atoms, these have drawn apart: S–Sn from 2.56 to 3.64 Å (×2). The sheet bends by 0.2 Å across the cell.", "largest_moments_μB": ["S 0.44", "S 0.44"], "Bader_charges_e": ["O -1.23"], "charge_correction_eV": 0.61, "nearest_atoms": ["O 0.00 1.31 0.98", "Sn -1.65 1.75 -0.05", "Sn 1.65 1.75 -0.05", "S -0.97 -2.56 1.51", "S 0.98 -2.56 1.51", "S 1.76 -0.31 -1.44", "S -1.76 -0.31 -1.44", "S 0.00 -3.72 -1.78", "S 0.00 2.99 -1.64", "S -1.81 3.96 1.37", "S 1.81 3.96 1.37", "S 3.60 0.75 1.35", "S -3.60 0.75 1.35", "Sn 1.68 -4.54 -0.23", "Sn -1.68 -4.54 -0.23", "Sn 3.74 -1.12 -0.39", "Sn -3.74 -1.12 -0.39", "Sn 0.00 4.99 -0.09"], "next_states_found": [{"higher_by_eV": {"HSE06": 0.13}, "net_spin_μB": 1, "structure": "One O lies 0.25 Å inwards and 0.47 Å sideways from a site of S, with 2 Sn at 1.98 and 2.00 Å. A site of Sn is empty, and around it S–S is 2.13, 3.11, 3.32, 3.35, 3.60, 3.64, 3.82 and 3.87 Å, against 3.59 and 3.66 Å in the perfect sheet. The two sites are 2.56 Å apart. Of the host's atoms, these have drawn together: S–S from 3.59 to 2.13 Å. The sheet bends by 0.3 Å across the cell."}]}, {"charge": -2, "method": "HSE06", "net_spin_μB": 0, "structure": "One O lies 0.31 Å inwards and 0.50 Å sideways from a site of S, with 2 Sn at 1.98 and 2.01 Å. A site of Sn is empty, and around it S–S is 2.13, 3.54 (×2), 3.56, 3.60, 3.78, 3.95 and 4.03 Å, against 3.59 and 3.66 Å in the perfect sheet. The two sites are 2.56 Å apart. Of the host's atoms, these have drawn together: S–S from 3.59 to 2.13 Å. The sheet bends by 0.2 Å across the cell.", "Bader_charges_e": ["O -1.22"], "charge_correction_eV": 2.41, "nearest_atoms": ["O 0.03 1.30 1.16", "S -1.54 -1.90 0.83", "S -1.56 -0.67 -0.91", "Sn -1.65 1.79 0.24", "Sn 1.65 1.72 0.06", "S 1.91 -2.51 1.41", "S 1.90 -0.11 -1.52", "S 0.05 -3.68 -1.87", "S -0.10 2.93 -1.47", "S 1.79 3.99 1.45", "S -1.84 4.01 1.53", "Sn 3.45 -1.29 -0.04", "Sn 1.75 -4.34 -0.20", "Sn -1.73 -4.41 -0.42", "S 3.56 0.80 1.52", "S -3.66 0.76 1.53", "Sn -3.83 -1.30 0.03", "Sn -0.01 4.99 0.00"], "next_states_found": [{"higher_by_eV": {"HSE06": 0.31}, "net_spin_μB": 0, "structure": "One O lies 0.47 Å inwards and 0.50 Å sideways from a site of S, with 2 Sn at 1.99 Å. A site of Sn is empty, and around it S–S is 2.08, 3.63 (×2), 3.73, 4.03 (×2) and 4.13 (×2) Å, against 3.59 and 3.66 Å in the perfect sheet. The two sites are 2.56 Å apart. Of the host's atoms, these have drawn together: S–S from 3.66 to 2.08 Å. Of the host's atoms, these have drawn apart: S–Sn from 2.56 to 3.43 Å and S–Sn from 2.56 to 3.46 Å. The sheet bends by 0.2 Å across the cell."}]}], "lowest_neutral_shapes_of_the_search": [{"method": "r²SCAN+rVV10, roughly, in the small cell", "above_the_lowest_eV": 0.0, "net_spin_μB": 0, "structure": "One S lies 0.06 Å along the normal and 1.01 Å sideways from a site of Sn, with 1 O at 1.59 Å, 1 S at 2.17 Å and 1 Sn at 2.80 Å. From it, that site's other neighbours are 3 S at 3.17, 3.30 and 3.57 Å. One O lies 0.88 Å inwards and 0.78 Å sideways from a site of S, with 1 S at 1.59 Å and 1 Sn at 2.10 Å. From it, that site's other neighbours are 1 Sn at 3.17 Å. A site of S is empty, and around it Sn–Sn is 3.87 Å, against 3.66 Å in the perfect sheet."}, {"method": "r²SCAN+rVV10, roughly, in the small cell", "above_the_lowest_eV": 0.02, "net_spin_μB": 0, "structure": "One O lies 0.22 Å inwards and 0.43 Å sideways from a site of S, with 2 Sn at 2.01 Å. A site of Sn is empty, and around it S–S is 2.15 (×2), 3.16, 3.19, 3.58 (×2), 3.64 and 3.71 Å, against 3.61 and 3.66 Å in the perfect sheet. The two sites are 2.57 Å apart. Of the host's atoms, these have drawn together: S–S from 3.61 to 2.15 Å (×2). The sheet bends by 0.3 Å across the cell."}, {"method": "r²SCAN+rVV10, roughly, in the small cell", "above_the_lowest_eV": 0.08, "net_spin_μB": 0, "structure": "One S lies 0.26 Å inwards and 1.17 Å sideways from a site of S, with 2 S at 2.01 and 2.16 Å. From it, that site's other neighbours are 2 Sn at 3.27 and 3.33 Å. One S lies 0.87 Å inwards and 0.72 Å sideways from a site of S, with 1 S at 2.16 Å and 2 Sn at 2.57 and 2.77 Å. One O lies 0.22 Å inwards and 0.52 Å sideways from a site of S, with 2 Sn at 1.99 and 2.02 Å. A site of Sn is empty, and around it S–S is 3.54, 3.65 and 3.98 Å, against 3.61 and 3.66 Å in the perfect sheet. Of the host's atoms, these have drawn apart: S–Sn from 2.57 to 3.15 Å. The sheet bends by 0.2 Å across the cell."}, {"method": "r²SCAN+rVV10, roughly, in the small cell", "above_the_lowest_eV": 0.4, "net_spin_μB": 0, "structure": "One S lies 1.26 Å along the normal and 0.26 Å sideways from a site of Sn, with 2 S at 2.01 and 2.11 Å. From it, that site's other neighbours are 2 S at 3.30 and 3.93 Å. One S lies 0.78 Å along the normal and 0.54 Å sideways from a site of Sn, with 2 S at 2.04 and 2.11 Å. One O lies 0.17 Å inwards and 0.64 Å sideways from a site of S, with 2 Sn at 1.99 and 2.02 Å. A site of S is empty, and around it Sn–Sn is 3.81 Å, against 3.66 Å in the perfect sheet. A site of S is empty, and around it Sn–Sn is 3.91 Å, against 3.66 Å in the perfect sheet. The sheet bends by 0.3 Å across the cell."}], "the_same_neutral_atoms_as_another_defect": {"lower_by_eV": {"HSE06": 0.76, "r²SCAN+rVV10": 0.71}, "method": "HSE06", "net_spin_μB": 0, "structure": "One S lies 0.81 Å along the normal and 0.10 Å sideways from a site of Sn, with 2 S at 2.08 Å. From it, that site's other neighbours are 2 S at 3.13 Å. One O lies 0.48 Å inwards and 0.54 Å sideways from a site of S, with 2 Sn at 1.99 Å. A site of S is empty, and around it Sn–Sn is 4.08 Å, against 3.66 Å in the perfect sheet. The sheet bends by 0.2 Å across the cell."}, "run_times": ["r²SCAN+rVV10 single point in our DFT code (36 atoms): 12 s on 4 vCPUs (AMD EPYC).", "r²SCAN+rVV10 rough relaxations of the search, up to eight in turn, in our DFT code, 17 runs (35 atoms): 51 to 920 s each on 4 vCPUs (AMD EPYC 9755).", "relaxations with a learned potential, and not DFT (35 atoms): 7 s on one shared H100.", "r²SCAN+rVV10 single point in our DFT code, 7 runs (107 to 108 atoms): 35 to 189 s each on 16 vCPUs (AMD EPYC, AMD EPYC 9755, Intel Xeon 6975P-C).", "r²SCAN+rVV10 relaxation in our DFT code, 14 runs (107 atoms): 169 to 446 s each on 16 vCPUs (AMD EPYC 9755, Intel Xeon 6975P-C, Intel Xeon Platinum 8488C).", "HSE06 single point in our DFT code (108 atoms): 15 s on one H200.", "HSE06 relaxation in our DFT code, 20 runs (107 atoms): 15 to 34 s each on one H100.", "r²SCAN+rVV10 search for a lower electronic state in our DFT code, 9 runs (107 atoms): 183 to 363 s each on 16 vCPUs (AMD EPYC 9755, Intel Xeon 6975P-C).", "HSE06 search for a lower electronic state in our DFT code, 8 runs (107 atoms): 34 to 44 s each on one H100.", "screened hybrid single point in our DFT code (108 atoms): 28 s on one H200.", "screened hybrid single point with a search for a lower electronic state in our DFT code, 5 runs (107 atoms): 44 to 111 s each on one H100.", "rev-vdW-DF2 single point in our DFT code (108 atoms): 37 s on 16 vCPUs (AMD EPYC).", "rev-vdW-DF2 relaxation with a search for a lower electronic state in our DFT code, 5 runs (107 atoms): 173 to 375 s each on 16 vCPUs (AMD EPYC 9755).", "r²SCAN+rVV10 spin–orbit single point in our DFT code (108 atoms): 14 s on one H200.", "r²SCAN+rVV10 spin–orbit single point with a search for a lower electronic state in our DFT code, 5 runs (107 atoms): 17 to 44 s each on one H100."]}